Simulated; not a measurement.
{"material": "amorphous Al₀.₇Sc₀.₃O₁.₅ on monolayer MoTe₂", "family": "amorphous insulators on monolayer channels", "design": {"channel": "MoTe2", "host": "Al", "guest": "Sc", "share": 0.3, "nitrogen": 0}, "what": "one periodic stack of amorphous Al₀.₇Sc₀.₃O₁.₅ and monolayer MoTe₂, with two interfaces", "formula": "Al45Mo12Sc19H8O100Te24", "method": "A stack is periodic, with one perfect trigonal prismatic sheet of 12 formula units between the two faces of a film of the insulator. The film was melted and quenched alone by the learned potential PET-MAD, with every mass set to 25 u, and four hydrogens on each face, which extra anions balance (two H₂O in an oxide). Restraints kept it within 21 Å, the anions apart, and each hydrogen on an anion near its face. That potential, with D3's dispersion, laid the sheet on the film and set the stack's height. Then r²SCAN+rVV10 relaxed its atoms for up to about eight steps at Γ, and r²SCAN at one other k-point lined up the sheet and the film's middle by the potentials at their atoms. The insulator's edges are medians over 6 cells of the glass alone, which PET-MAD quenched and r²SCAN relaxed. They are from PBE0 with 1/ε∞ of exact exchange, in one snapshot of PET-MAD's zero-point and 300 K vibrations. The sheet is cut from the 2H crystal, as r²SCAN+rVV10 relaxes that. Its edges are the free sheet's in HSE06, each moved as spin–orbit coupling moves r²SCAN's. The code is our DFT code, but for the crystal, the spin–orbit shifts and the glass's ε∞, which are VASP's.", "check_against_measurements": {"summary": "This method failed its check, against 20 barriers for holes by photoemission on MoS₂ and WS₂ of one or more layers. A change of insulator was 1.31 eV off (root mean square), where 0.5 was allowed and predicting no change gives 1.28. The values were 1.0 eV off, and the worst, one each of TiO₂ and ZnO, 2.5 eV. Three changes of channel on silica were 0.95 eV off, against 0.57. Six conduction edges by internal photoemission were from 0.4 eV too low to 1.4 eV too high. These figures are from before hydrogen was tethered to the anions in the melt. The channel's gap, which the barrier for electrons subtracts, is unchecked, as are the density, the permittivity and the bonds.", "properties": {}}, "caveats": ["The barriers rest on the dipoles of the film's faces, which the potential and the assumed amount of hydrogen set, and the standard errors leave that out. The potential feels no long-range field, and nothing keeps a film unpolarised. So a stack's barriers are for the film's middle, between faces whose own can differ by 2 eV. An insulator that is grown on a sheet may meet it quite differently, and its screening of the sheet's gap isn't included.", "A stack has a gap if r²SCAN gives it over 0.3 eV at its one k-point. The others are averaged in, and the mean is unsound if they are the majority.", "By our own rule, a cell is partly crystallised if its cations' strongest Bragg peak is over half a perfect crystal's. Glassy ones have 0.15 to 0.4 of it, and some lie between.", "The hybrid's gaps of these glasses can miss those of real films by about 2 eV either way. Silica's is 9.9 eV against a measured 8.9 (Afanas'ev and Stesmans, 2000).", "The quick quench leaves defects in some films, such as molecules of water, or silicon with under four anions."], "this_stack": {"electron_barrier_ev": 1.741, "hole_barrier_ev": 3.665, "r2scan_gap_at_one_k_point_ev": 1.525}, "mean_of_all_stacks": {"electron_barrier_ev": 1.855, "hole_barrier_ev": 3.55, "percent_with_a_gap": 100.0}, "partly_crystallised": false, "strongest_bragg_peak_of_the_cations": 0.169, "closest_pair_across_without_hydrogen": {"atoms": "Te–O", "angstrom": 3.24}, "hydrogens_on_no_anion": 0, "quench_ps": 14.7, "structure_from_learned_potential": {"lattice_angstrom": [[12.271, 0.0, 0.0], [-6.135, 10.627, 0.0], [0.0, 0.0, 25.291]], "sites_fractional": [["Mo", 0.131, 0.6449, 0.0665], ["Te", 0.7973, 0.3117, 0.9953], ["Te", 0.7975, 0.3117, 0.1379], ["Mo", 0.2966, 0.978, 0.0657], ["Te", 0.9591, 0.6442, 0.9982], ["Te", 0.9617, 0.6431, 0.1362], ["Mo", 0.131, 0.145, 0.0655], ["Te", 0.7974, 0.8124, 0.9955], ["Te", 0.7955, 0.8112, 0.138], ["Mo", 0.298, 0.4792, 0.066], ["Te", 0.9641, 0.1455, 0.9952], ["Te", 0.9658, 0.1463, 0.1372], ["Mo", 0.4642, 0.8111, 0.0668], ["Te", 0.1311, 0.479, 0.9951], ["Te", 0.1321, 0.479, 0.1374], ["Mo", 0.4635, 0.3123, 0.0653], ["Te", 0.1302, 0.9777, 0.9947], ["Te", 0.1313, 0.9794, 0.1376], ["Mo", 0.6305, 0.6446, 0.0666], ["Te", 0.297, 0.3118, 0.9945], ["Te", 0.297, 0.3119, 0.1365], ["Mo", 0.798, 0.9791, 0.0666], ["Te", 0.465, 0.6456, 0.9952], ["Te", 0.464, 0.6439, 0.138], ["Mo", 0.6306, 0.1455, 0.066], ["Te", 0.2987, 0.8118, 0.9956], ["Te", 0.2971, 0.8117, 0.1374], ["Mo", 0.7928, 0.4754, 0.0667], ["Te", 0.464, 0.1448, 0.9944], ["Te", 0.4619, 0.1451, 0.1357], ["Mo", 0.9633, 0.8137, 0.0671], ["Te", 0.6299, 0.4783, 0.9946], ["Te", 0.6277, 0.477, 0.1381], ["Mo", 0.9648, 0.3127, 0.0664], ["Te", 0.6308, 0.9783, 0.9956], ["Te", 0.6309, 0.979, 0.1373], ["O", 0.3284, 0.9675, 0.659], ["O", 0.142, 0.9578, 0.7371], ["O", 0.8189, 0.4897, 0.5331], ["Al", 0.875, 0.5998, 0.7004], ["Sc", 0.4475, 0.6421, 0.5007], ["O", 0.8636, 0.3669, 0.6026], ["Sc", 0.2761, 0.3298, 0.4446], ["Al", 0.0857, 0.9722, 0.8017], ["O", 0.0066, 0.8288, 0.4445], ["O", 0.9975, 0.9934, 0.3635], ["O", 0.0885, 0.2755, 0.4697], ["Al", 0.3534, 0.2842, 0.6734], ["O", 0.8715, 0.3551, 0.4748], ["O", 0.2122, 0.2943, 0.675], ["O", 0.8434, 0.5579, 0.6334], ["O", 0.9619, 0.9955, 0.6743], ["Al", 0.1151, 0.3325, 0.5369], ["O", 0.9955, 0.1945, 0.5719], ["Al", 0.5231, 0.148, 0.5535], ["Al", 0.2992, 0.4903, 0.7916], ["O", 0.5268, 0.8697, 0.7945], ["Sc", 0.0803, 0.7093, 0.3939], ["O", 0.3338, 0.8453, 0.8575], ["Al", 0.8483, 0.2306, 0.7382], ["O", 0.8598, 0.0821, 0.4814], ["O", 0.7511, 0.6966, 0.3589], ["O", 0.4344, 0.1831, 0.422], ["O", 0.0038, 0.6838, 0.2507], ["Sc", 0.6483, 0.0791, 0.6287], ["O", 0.1547, 0.6636, 0.5862], ["O", 0.7429, 0.2119, 0.6878], ["Sc", 0.7185, 0.825, 0.6492], ["Sc", 0.5911, 0.1692, 0.426], ["O", 0.7317, 0.8687, 0.7267], ["O", 0.4257, 0.5857, 0.5755], ["Al", 0.935, 0.2627, 0.297], ["Al", 0.4403, 0.9508, 0.8135], ["O", 0.4975, 0.994, 0.5671], ["Al", 0.6431, 0.9438, 0.7453], ["O", 0.6404, 0.5442, 0.558], ["O", 0.4297, 0.3741, 0.4988], ["O", 0.3284, 0.528, 0.4443], ["O", 0.559, 0.9515, 0.6902], ["Sc", 0.6757, 0.0338, 0.34], ["O", 0.007, 0.3268, 0.3617], ["Al", 0.7862, 0.3126, 0.539], ["Al", 0.8366, 0.0775, 0.5601], ["O", 0.7508, 0.1549, 0.5574], ["O", 0.5145, 0.6931, 0.3742], ["O", 0.0911, 0.6654, 0.8897], ["Al", 0.2276, 0.6919, 0.8483], ["O", 0.8363, 0.5882, 0.8192], ["Sc", 0.4527, 0.5245, 0.3065], ["O", 0.1673, 0.461, 0.7524], ["O", 0.6292, 0.2368, 0.5035], ["Al", 0.7264, 0.7682, 0.2976], ["O", 0.7482, 0.9194, 0.3187], ["O", 0.1244, 0.4574, 0.6479], ["Al", 0.3031, 0.0274, 0.7201], ["Al", 0.3612, 0.2773, 0.5577], ["O", 0.183, 0.1113, 0.4527], ["O", 0.9444, 0.9673, 0.7825], ["O", 0.8546, 0.93, 0.5392], ["O", 0.3685, 0.1651, 0.3152], ["O", 0.9324, 0.7372, 0.5414], ["Sc", 0.0088, 0.5276, 0.6242], ["O", 0.9767, 0.2104, 0.7116], ["Sc", 0.1989, 0.0696, 0.3625], ["Al", 0.3534, 0.631, 0.389], ["O", 0.7397, 0.1358, 0.4038], ["Sc", 0.102, 0.1464, 0.6237], ["O", 0.9643, 0.1444, 0.2804], ["O", 0.9919, 0.7749, 0.3481], ["O", 0.0888, 0.6641, 0.4762], ["O", 0.2463, 0.9348, 0.3965], ["O", 0.7697, 0.2002, 0.2971], ["O", 0.0823, 0.595, 0.3374], ["Al", 0.6972, 0.2944, 0.2992], ["Al", 0.5907, 0.4876, 0.4908], ["Sc", 0.7282, 0.5033, 0.3659], ["Al", 0.007, 0.8108, 0.2812], ["O", 0.1409, 0.9681, 0.2846], ["O", 0.204, 0.8999, 0.5223], ["O", 0.0786, 0.0167, 0.5639], ["O", 0.3679, 0.4002, 0.2522], ["O", 0.3115, 0.3602, 0.8062], ["O", 0.6316, 0.745, 0.846], ["O", 0.4473, 0.9795, 0.4604], ["O", 0.4542, 0.4131, 0.7172], ["O", 0.3629, 0.9384, 0.7525], ["O", 0.3637, 0.189, 0.7296], ["Sc", 0.9151, 0.2441, 0.4328], ["O", 0.4417, 0.3719, 0.614], ["Al", 0.8973, 0.0364, 0.7323], ["Al", 0.4165, 0.318, 0.7774], ["O", 0.6841, 0.4605, 0.4468], ["O", 0.0589, 0.8609, 0.6301], ["Al", 0.0156, 0.8873, 0.6916], ["Al", 0.5421, 0.5745, 0.7245], ["O", 0.5937, 0.2216, 0.613], ["Al", 0.4879, 0.7191, 0.8168], ["O", 0.898, 0.5623, 0.4058], ["O", 0.8077, 0.4583, 0.2994], ["Al", 0.9959, 0.6735, 0.8346], ["Al", 0.9154, 0.8342, 0.3926], ["O", 0.3051, 0.7427, 0.3979], ["Al", 0.3915, 0.8792, 0.6902], ["O", 0.0068, 0.8204, 0.8299], ["O", 0.7443, 0.4583, 0.7229], ["O", 0.8856, 0.8518, 0.2713], ["O", 0.5904, 0.6224, 0.4662], ["O", 0.278, 0.528, 0.3354], ["O", 0.7844, 0.0768, 0.7638], ["Sc", 0.821, 0.7644, 0.7917], ["O", 0.0063, 0.5756, 0.7018], ["O", 0.3386, 0.7274, 0.6708], ["Sc", 0.2294, 0.9781, 0.5957], ["Al", 0.1841, 0.6388, 0.52], ["O", 0.539, 0.4499, 0.3528], ["O", 0.5765, 0.2293, 0.2531], ["Al", 0.8051, 0.6072, 0.574], ["Al", 0.4761, 0.8975, 0.5121], ["Sc", 0.3, 0.0435, 0.4684], ["Al", 0.8384, 0.4833, 0.4648], ["O", 0.5083, 0.9995, 0.3581], ["O", 0.6258, 0.2944, 0.3605], ["Al", 0.7562, 0.9143, 0.4834], ["O", 0.2664, 0.1457, 0.6305], ["O", 0.3513, 0.7382, 0.5175], ["O", 0.3214, 0.6172, 0.8387], ["Al", 0.6942, 0.4805, 0.7855], ["O", 0.2048, 0.0964, 0.8346], ["Sc", 0.7301, 0.3513, 0.6559], ["O", 0.9155, 0.3705, 0.7706], ["O", 0.7466, 0.9863, 0.6168], ["Sc", 0.0412, 0.0896, 0.4989], ["Al", 0.0474, 0.5094, 0.7552], ["O", 0.5773, 0.6357, 0.6602], ["O", 0.5937, 0.6575, 0.268], ["Al", 0.4561, 0.2827, 0.365], ["O", 0.7827, 0.8456, 0.4289], ["Al", 0.1176, 0.4737, 0.3304], ["Al", 0.9433, 0.8649, 0.5794], ["O", 0.5932, 0.8535, 0.4967], ["O", 0.5532, 0.1006, 0.828], ["Al", 0.9706, 0.5465, 0.2838], ["O", 0.8061, 0.7528, 0.6136], ["O", 0.2161, 0.2714, 0.5512], ["O", 0.9033, 0.7469, 0.7228], ["Al", 0.6448, 0.7052, 0.4066], ["O", 0.6674, 0.6082, 0.7665], ["Al", 0.1192, 0.3532, 0.6975], ["O", 0.1038, 0.6369, 0.7995], ["O", 0.4469, 0.6122, 0.7637], ["O", 0.0144, 0.4217, 0.271], ["O", 0.2975, 0.2716, 0.3767], ["Al", 0.0579, 0.7832, 0.4989], ["Sc", 0.2813, 0.6088, 0.6153], ["O", 0.3775, 0.142, 0.5424], ["Al", 0.5249, 0.5365, 0.6039], ["Al", 0.9174, 0.9988, 0.3055], ["O", 0.5567, 0.3554, 0.8083], ["O", 0.1655, 0.49, 0.5365], ["Al", 0.376, 0.9059, 0.3964], ["H", 0.4203, 0.1486, 0.2911], ["H", 0.203, 0.0071, 0.2574], ["H", 0.5855, 0.1804, 0.2256], ["H", 0.3243, 0.3116, 0.2597], ["H", 0.5498, 0.1773, 0.8245], ["H", 0.6577, 0.7994, 0.8765], ["H", 0.1058, 0.7131, 0.9219], ["H", 0.2124, 0.1788, 0.8349]]}, "structure_after_r2scan": {"lattice_angstrom": [[12.271, 0.0, 0.0], [-6.135, 10.627, 0.0], [0.0, 0.0, 25.291]], "sites_fractional": [["Mo", 0.0398, 0.6726, 0.0694], ["Te", 0.712, 0.3434, 0.9995], ["Te", 0.7138, 0.3472, 0.1374], ["Mo", 0.2135, 0.0187, 0.0695], ["Te", 0.8803, 0.6782, 0.996], ["Te", 0.8774, 0.6776, 0.1407], ["Mo", 0.0408, 0.1733, 0.0692], ["Te", 0.7123, 0.844, 0.9999], ["Te", 0.7136, 0.844, 0.1382], ["Mo", 0.2133, 0.5154, 0.0701], ["Te", 0.8792, 0.1774, 0.9967], ["Te", 0.8792, 0.1777, 0.1417], ["Mo", 0.3851, 0.8442, 0.0699], ["Te", 0.0455, 0.5086, 0.9985], ["Te", 0.0449, 0.5111, 0.1411], ["Mo", 0.3849, 0.3451, 0.0695], ["Te", 0.0471, 0.0127, 0.9968], ["Te", 0.0452, 0.0112, 0.1413], ["Mo", 0.5411, 0.6723, 0.0692], ["Te", 0.2131, 0.3448, 0.0004], ["Te", 0.2124, 0.3434, 0.1393], ["Mo", 0.7134, 0.016, 0.069], ["Te", 0.3784, 0.6775, 0.9975], ["Te", 0.3804, 0.6771, 0.1422], ["Mo", 0.5406, 0.1728, 0.0694], ["Te", 0.214, 0.8469, 0.0025], ["Te", 0.212, 0.845, 0.1386], ["Mo", 0.7123, 0.517, 0.0678], ["Te", 0.3802, 0.1791, 0.997], ["Te", 0.3796, 0.1789, 0.142], ["Mo", 0.8849, 0.8447, 0.0684], ["Te", 0.5447, 0.5108, 0.9964], ["Te", 0.5474, 0.5116, 0.1416], ["Mo", 0.8831, 0.3427, 0.0692], ["Te", 0.5457, 0.0108, 0.9972], ["Te", 0.5473, 0.0108, 0.1411], ["O", 0.348, 0.9637, 0.6584], ["O", 0.1604, 0.9537, 0.7362], ["O", 0.8356, 0.4832, 0.5322], ["Al", 0.8937, 0.5962, 0.7002], ["Sc", 0.4648, 0.6338, 0.4993], ["O", 0.8831, 0.3636, 0.6024], ["Sc", 0.2942, 0.3219, 0.4439], ["Al", 0.105, 0.9692, 0.8009], ["O", 0.0231, 0.8157, 0.4421], ["O", 0.014, 0.9813, 0.3613], ["O", 0.1069, 0.2685, 0.4693], ["Al", 0.3723, 0.2801, 0.6732], ["O", 0.8908, 0.3482, 0.4749], ["O", 0.2305, 0.2894, 0.6746], ["O", 0.8632, 0.5541, 0.6331], ["O", 0.9794, 0.9901, 0.6736], ["Al", 0.1343, 0.3267, 0.5361], ["O", 0.0141, 0.1885, 0.5708], ["Al", 0.5417, 0.1418, 0.5521], ["Al", 0.3168, 0.4877, 0.7926], ["O", 0.5445, 0.8653, 0.7942], ["Sc", 0.0946, 0.6967, 0.3922], ["O", 0.3534, 0.8435, 0.8577], ["Al", 0.8664, 0.2259, 0.7371], ["O", 0.8776, 0.0751, 0.4806], ["O", 0.7674, 0.6871, 0.3583], ["O", 0.4534, 0.1775, 0.4225], ["O", 0.0175, 0.6694, 0.2478], ["Sc", 0.667, 0.0738, 0.628], ["O", 0.1735, 0.6574, 0.585], ["O", 0.7613, 0.2073, 0.6865], ["Sc", 0.7381, 0.8189, 0.6496], ["Sc", 0.6082, 0.1586, 0.4244], ["O", 0.7494, 0.8624, 0.7272], ["O", 0.4462, 0.5815, 0.5748], ["Al", 0.9513, 0.2508, 0.2953], ["Al", 0.4587, 0.947, 0.8129], ["O", 0.5163, 0.988, 0.5662], ["Al", 0.6608, 0.9383, 0.7452], ["O", 0.6593, 0.5391, 0.5576], ["O", 0.4472, 0.3672, 0.4991], ["O", 0.3455, 0.5199, 0.4428], ["O", 0.577, 0.9464, 0.6899], ["Sc", 0.6922, 0.0231, 0.3392], ["O", 0.0236, 0.3157, 0.3605], ["Al", 0.8045, 0.3061, 0.539], ["Al", 0.8546, 0.0704, 0.5597], ["O", 0.7716, 0.1502, 0.5581], ["O", 0.5329, 0.6895, 0.3753], ["O", 0.1106, 0.676, 0.8918], ["Al", 0.2442, 0.6901, 0.8506], ["O", 0.8538, 0.585, 0.8193], ["Sc", 0.4643, 0.5078, 0.3054], ["O", 0.186, 0.4581, 0.7523], ["O", 0.6484, 0.2281, 0.5022], ["Al", 0.7405, 0.7563, 0.2962], ["O", 0.7644, 0.9083, 0.318], ["O", 0.144, 0.4531, 0.6475], ["Al", 0.3217, 0.0226, 0.7196], ["Al", 0.3793, 0.2702, 0.5583], ["O", 0.2, 0.1043, 0.4527], ["O", 0.9641, 0.9651, 0.7816], ["O", 0.8747, 0.9252, 0.5387], ["O", 0.3846, 0.1534, 0.3158], ["O", 0.9526, 0.7325, 0.541], ["Sc", 0.0282, 0.5243, 0.6242], ["O", 0.9959, 0.2061, 0.7109], ["Sc", 0.2153, 0.0592, 0.36], ["Al", 0.3709, 0.6238, 0.3875], ["O", 0.758, 0.1276, 0.4029], ["Sc", 0.1213, 0.1427, 0.6228], ["O", 0.9808, 0.1326, 0.2794], ["O", 0.0066, 0.7614, 0.3458], ["O", 0.1078, 0.6568, 0.475], ["O", 0.2645, 0.93, 0.3953], ["O", 0.786, 0.1889, 0.2966], ["O", 0.0972, 0.5831, 0.3353], ["Al", 0.7114, 0.2811, 0.2978], ["Al", 0.6084, 0.4801, 0.4904], ["Sc", 0.7449, 0.4931, 0.3641], ["Al", 0.0215, 0.7967, 0.2785], ["O", 0.1568, 0.9546, 0.2827], ["O", 0.2205, 0.8935, 0.5213], ["O", 0.098, 0.0118, 0.5636], ["O", 0.3805, 0.3802, 0.2529], ["O", 0.3292, 0.3569, 0.8059], ["O", 0.6485, 0.7401, 0.8462], ["O", 0.4633, 0.9709, 0.4597], ["O", 0.4708, 0.4091, 0.7172], ["O", 0.3791, 0.9317, 0.752], ["O", 0.3823, 0.1845, 0.7285], ["Sc", 0.9326, 0.2366, 0.432], ["O", 0.4608, 0.3674, 0.614], ["Al", 0.9159, 0.0327, 0.7316], ["Al", 0.4325, 0.3124, 0.7774], ["O", 0.7005, 0.453, 0.4457], ["O", 0.0782, 0.8567, 0.6299], ["Al", 0.0338, 0.8827, 0.6911], ["Al", 0.5591, 0.5705, 0.7251], ["O", 0.6147, 0.218, 0.611], ["Al", 0.5046, 0.7154, 0.8182], ["O", 0.9136, 0.5496, 0.4046], ["O", 0.8233, 0.4447, 0.2978], ["Al", 0.0126, 0.6709, 0.8362], ["Al", 0.9321, 0.823, 0.3906], ["O", 0.3211, 0.7348, 0.396], ["Al", 0.4095, 0.874, 0.6899], ["O", 0.0233, 0.8173, 0.8285], ["O", 0.7632, 0.4551, 0.7227], ["O", 0.8998, 0.8385, 0.2701], ["O", 0.6077, 0.6143, 0.4653], ["O", 0.2952, 0.5189, 0.3344], ["O", 0.8025, 0.0721, 0.7621], ["Sc", 0.8388, 0.7614, 0.7916], ["O", 0.026, 0.5733, 0.7024], ["O", 0.358, 0.7229, 0.6694], ["Sc", 0.2483, 0.9727, 0.5947], ["Al", 0.2028, 0.6319, 0.5189], ["O", 0.5552, 0.4402, 0.3529], ["O", 0.5828, 0.2066, 0.2558], ["Al", 0.8243, 0.6022, 0.5732], ["Al", 0.4944, 0.8905, 0.5113], ["Sc", 0.3175, 0.0373, 0.4675], ["Al", 0.8528, 0.4729, 0.4639], ["O", 0.5272, 0.9948, 0.3589], ["O", 0.6422, 0.2847, 0.3595], ["Al", 0.7752, 0.907, 0.4825], ["O", 0.2859, 0.1423, 0.6292], ["O", 0.3701, 0.7312, 0.5166], ["O", 0.3374, 0.6139, 0.8395], ["Al", 0.7121, 0.4765, 0.7855], ["O", 0.2291, 0.0947, 0.8311], ["Sc", 0.7485, 0.3476, 0.6553], ["O", 0.9345, 0.3656, 0.7692], ["O", 0.7645, 0.9791, 0.6166], ["Sc", 0.0586, 0.0832, 0.4985], ["Al", 0.0662, 0.5062, 0.7558], ["O", 0.5955, 0.6305, 0.6603], ["O", 0.6058, 0.6437, 0.2686], ["Al", 0.4727, 0.2732, 0.3648], ["O", 0.802, 0.837, 0.4286], ["Al", 0.1341, 0.4625, 0.3287], ["Al", 0.9628, 0.8596, 0.5791], ["O", 0.6124, 0.8475, 0.496], ["O", 0.5741, 0.0987, 0.8227], ["Al", 0.9864, 0.533, 0.2808], ["O", 0.8246, 0.7472, 0.6127], ["O", 0.2343, 0.265, 0.5513], ["O", 0.9197, 0.743, 0.7218], ["Al", 0.6629, 0.6981, 0.4059], ["O", 0.6858, 0.6044, 0.7662], ["Al", 0.1387, 0.3498, 0.6975], ["O", 0.1182, 0.6282, 0.8026], ["O", 0.465, 0.6091, 0.7646], ["O", 0.0319, 0.409, 0.2696], ["O", 0.3142, 0.2626, 0.3761], ["Al", 0.0757, 0.7751, 0.4975], ["Sc", 0.3011, 0.6036, 0.6139], ["O", 0.3956, 0.1353, 0.5418], ["Al", 0.5446, 0.532, 0.6036], ["Al", 0.933, 0.9862, 0.3033], ["O", 0.5739, 0.3504, 0.8072], ["O", 0.1879, 0.4848, 0.5357], ["Al", 0.3922, 0.8982, 0.3955], ["H", 0.4366, 0.1395, 0.2903], ["H", 0.221, 0.9914, 0.256], ["H", 0.5881, 0.1631, 0.225], ["H", 0.3409, 0.2906, 0.2571], ["H", 0.5703, 0.1754, 0.8228], ["H", 0.672, 0.7815, 0.8802], ["H", 0.1331, 0.7365, 0.9205], ["H", 0.2319, 0.1736, 0.8376]]}, "definitions": "The barrier for holes is the channel's valence edge less the insulator's, and that for electrons is the insulator's conduction edge less the channel's. By our own rule, the glass's valence edge passes over one filled level for every 20 anions, which in oxides usually puts it 0.2 to 0.7 eV under the highest, and with nitrogen can put it further. Its conduction edge passes over up to as many empty levels that are spread over fewer than ten atoms.", "run_times": ["r²SCAN and HSE06 on the channel in our DFT code, 2 runs (3 to 12 atoms): 17 to 235 s each on 16 vCPUs (AMD EPYC, Intel Xeon).", "melt, quench and vibrations of the glass with PET-MAD, 6 runs (115 atoms): 1,125 to 2,298 s each on 4 vCPUs (AMD EPYC, Intel Xeon).", "r²SCAN relaxation of the glass in our DFT code, 6 runs (115 atoms): 76 to 217 s each on 16 vCPUs (AMD EPYC, Intel Xeon).", "levels of the glass in our DFT code, once with HSE06 and twice with dielectric-dependent PBE0, 6 runs (115 atoms): 185 to 466 s each on 16 vCPUs (AMD EPYC, Intel Xeon).", "melt and quench of the film with PET-MAD, 16 runs (172 atoms): 2,615 to 3,579 s each on 4 vCPUs (AMD EPYC).", "relaxation of the sheet on the film with PET-MAD and D3, 16 runs (208 atoms): 387 to 1,013 s each on 4 vCPUs (AMD EPYC, Intel Xeon).", "r²SCAN+rVV10 relaxation of the stack in our DFT code, 16 runs (208 atoms): 104 to 449 s each on 16 vCPUs (AMD EPYC, Intel Xeon)."]}